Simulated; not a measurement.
{"material": "amorphous SiO₂/largely crystalline HfO₂ with an oxide layer of 75% Lu and 25% Ti", "family": "dipole layers between amorphous silica and largely crystalline hafnia", "design": {"dopant": "Lu", "codopant": "Ti", "share": 25}, "added_cations_1e14_per_cm2": {"Lu": 5.44, "Ti": 1.81}, "method": "Learned potentials made this structure. NEP89 quenched the two films, and PET-MAD relaxed them, and then, with every mass set to 25 u, melted the middle of the stack at 5000 K, held it at 3200 K for 4.5 ps, cooled it to 1400 K in 9 ps and then to 100 K, and relaxed it. r²SCAN at 500 eV (PAW, Γ point, dipole correction) then relaxed it for up to 12 steps, towards 0.12 eV/Å. Atoms tagged 0 stayed where the potentials put them, and those tagged 2 moved as one body. The undoped stacks' and crystalline oxides' values were calculated beforehand in the DFT code, with the same PAW files. A threshold shift is the vacuum step of a blank, which is the same stack with a layer of HfO₂, less this stack's.", "check_against_measurements": "This method missed its check: for six elements, differences between mean shifts were 0.32 V off, where 0.25 was allowed and predicting no change gives 0.44. That supports a large change's direction, and not its size. The other quantities are unchecked. No measured shift was compared for Lu. Measured with Ti alone, in other stacks: about +0.25 V for 1 nm of its oxide (Maeng et al., Applied Physics Letters 96, 082905, 2010).", "limits": "There is no silicon channel, gate metal or fixed charge, and the layer was put at the interface by hand. The potentials have no explicit long-range electrostatics. PET-MAD's energies favour large dipoles more than r²SCAN's do, so it probably exaggerates differences between layers. The slab's free faces can set its gap. The melt's height is fixed by an assumed volume for each oxide, which the added thickness mostly repeats.", "note": "This is one small glass. Its step scatters from glass to glass by 0.6 to 1.2 V, depending on the layer, so only the mean of many is a prediction. A state's shares are as the DFT code divides it among the atoms, and another division would give other shares.", "zero_of_the_shifts": "The blank only adds HfO₂ to HfO₂, which should shift nothing, yet its vacuum step lies 0.26 ± 0.05 V from that of the stack with no layer, for an unknown cause. So the zero of these shifts is unsure by about that much, and those from the blank were mostly more negative than the measured ones. This layer's mean shift is negative from the blank and positive from the stack with no layer, so the calculation doesn't show which way it moves a threshold.", "threshold_shift_of_all_cells_V": {"mean": -0.221, "standard_error": 0.071, "cells": 128, "mean_from_the_stack_with_no_layer": 0.044}, "r2SCAN": {"vacuum_step_hafnia_less_silica_eV": -0.719, "slab_gap_eV": 3.195, "highest_filled_state_shares": {"O": 0.95, "Si": 0.0, "Hf": 0.05, "Lu": 0.0, "Ti": 0.0}, "lowest_empty_state_shares": {"O": 0.25, "Si": 0.0, "Hf": 0.09, "Lu": 0.02, "Ti": 0.64}, "threshold_shift_V": -0.983, "largest_force_left_eV_per_angstrom": 0.073, "dopants": {"Lu": {"effective_coordination_number": 5.53, "oxygen_bond_angstrom": 2.221, "share_of_its_oxygens_on_Si": 0.52, "share_of_its_oxygens_on_Hf": 0.61}, "Ti": {"effective_coordination_number": 4.5, "oxygen_bond_angstrom": 1.875, "share_of_its_oxygens_on_Si": 0.1, "share_of_its_oxygens_on_Hf": 0.7}}, "Si_O_Si_bridges": 41, "oxygens_on_one_Si": 14, "O_O_bonds": 0}, "structure_from_the_learned_potentials": {"cell_angstrom": [10.5, 10.5, 29.0], "elements": "O O O O O Si Si Si Si O Si Si O O O O O O O O Si Si O O Si Si O O O O Si O O Si Si O O Si O O Si Si Si Si O Si O O O O O O Si Si O O O Si O O O O O Si O O O O O Si O O Hf O Hf Hf Hf Hf O O O O O O O O O O O Hf O O O O O O O O O O O O O O Hf Hf Hf O O O O O Hf Hf Hf O O O O O Hf Hf Hf Hf Hf Hf O Hf O Hf Hf O O O O O Hf Hf O O Hf O O O Lu O O O O Lu O O Lu O Lu O O Lu Ti O Ti O Lu O O", "tags": "011010011110010011100101011000111100001111111011100001110000000000111001221111211121211221222121121212211212212121211212122122221122111121222112111111111111111111111", "positions_angstrom": [[1.5, 6.109, 8.645], [1.911, 2.602, 14.87], [9.987, 8.489, 12.583], [9.453, 1.032, 5.318], [4.802, 2.87, 16.007], [4.208, 8.184, 6.323], [9.647, 2.476, 6.113], [0.275, 4.239, 10.91], [9.058, 7.904, 11.457], [4.208, 6.601, 12.659], [6.962, 3.896, 9.441], [3.072, 6.487, 8.512], [7.533, 4.379, 8.015], [1.953, 3.979, 11.048], [8.498, 3.562, 5.7], [2.8, 2.696, 7.637], [2.098, 1.52, 9.858], [10.359, 2.679, 10.957], [7.797, 8.882, 11.048], [9.347, 2.106, 7.676], [7.524, 4.675, 6.428], [8.246, 1.906, 13.911], [7.769, 8.031, 7.757], [2.021, 1.856, 12.506], [6.704, 9.218, 7.787], [10.482, 6.535, 8.973], [6.617, 2.193, 14.15], [3.265, 4.152, 5.553], [8.193, 6.123, 6.044], [9.105, 8.671, 5.517], [2.098, 1.233, 14.013], [7.991, 3.213, 10.514], [9.016, 0.739, 9.85], [4.32, 9.808, 14.87], [9.963, 10.041, 5.83], [0.976, 9.902, 5.31], [5.645, 8.907, 6.602], [2.952, 1.328, 8.502], [6.051, 0.454, 10.881], [0.977, 0.152, 14.384], [5.226, 1.539, 9.994], [3.75, 7.658, 11.453], [8.918, 1.951, 10.937], [2.57, 2.432, 11.103], [10.118, 5.05, 9.66], [2.338, 2.895, 6.081], [8.527, 1.348, 12.392], [3.614, 6.802, 10.056], [6.202, 5.106, 10.114], [3.351, 7.867, 7.676], [0.69, 3.065, 5.949], [9.98, 10.101, 7.452], [4.397, 5.188, 6.191], [6.31, 9.358, 10.676], [5.916, 9.019, 9.162], [4.198, 2.348, 10.997], [5.934, 4.643, 5.988], [2.359, 10.478, 5.925], [3.961, 5.355, 7.76], [3.424, 9.337, 5.503], [2.252, 0.192, 7.558], [2.692, 1.472, 5.331], [4.458, 0.77, 8.766], [8.807, 7.499, 6.65], [10.143, 7.243, 7.513], [4.354, 6.725, 5.576], [9.93, 7.56, 10.1], [10.466, 4.96, 12.332], [6.029, 2.615, 9.138], [9.003, 0.622, 8.233], [7.481, 0.161, 7.804], [2.559, 8.619, 11.792], [4.016, 5.04, 23.261], [5.166, 3.289, 23.686], [7.943, 8.398, 19.424], [2.67, 3.054, 16.71], [6.656, 6.595, 16.555], [0.425, 2.08, 18.788], [10.416, 3.298, 23.69], [1.399, 0.353, 19.767], [2.455, 8.589, 18.037], [1.584, 3.205, 20.124], [2.724, 3.296, 23.636], [9.581, 9.024, 18.232], [5.487, 5.04, 21.872], [1.021, 6.2, 17.654], [1.496, 6.768, 20.083], [5.486, 8.542, 21.869], [10.413, 10.297, 23.685], [3.831, 6.434, 14.747], [7.971, 10.296, 23.635], [8.013, 8.545, 21.678], [5.488, 1.543, 21.867], [6.636, 8.253, 17.843], [2.722, 10.293, 23.632], [4.491, 9.975, 19.474], [3.578, 0.608, 14.185], [2.766, 1.548, 21.677], [5.873, 9.811, 14.562], [2.764, 8.547, 21.673], [8.282, 6.573, 12.071], [5.164, 10.292, 23.682], [5.161, 6.79, 23.684], [6.626, 1.755, 17.856], [4.381, 8.812, 17.871], [1.352, 10.298, 22.159], [3.273, 0.926, 19.776], [8.015, 5.044, 21.68], [10.412, 6.794, 23.686], [0.445, 8.216, 15.8], [7.97, 6.798, 23.635], [1.854, 6.6, 14.052], [6.605, 3.292, 22.16], [7.839, 1.64, 19.417], [1.355, 3.298, 22.161], [6.876, 6.733, 20.076], [9.329, 6.716, 19.316], [8.016, 1.548, 21.679], [7.267, 10.266, 19.972], [7.974, 3.296, 23.637], [2.021, 4.986, 19.236], [4.014, 8.541, 23.258], [9.265, 8.545, 23.263], [8.175, 5.108, 19.604], [6.601, 6.792, 22.161], [9.268, 5.044, 23.264], [2.72, 6.797, 23.628], [4.02, 1.542, 23.261], [3.89, 4.208, 13.597], [8.738, 5.276, 13.718], [6.603, 10.293, 22.16], [0.236, 8.547, 21.873], [7.066, 5.105, 17.824], [9.267, 3.311, 19.445], [6.776, 4.692, 13.249], [3.685, 4.76, 18.313], [9.268, 1.547, 23.264], [0.692, 7.884, 18.628], [0.238, 1.551, 21.873], [2.765, 5.042, 21.675], [1.35, 6.796, 22.157], [4.682, 7.291, 16.467], [3.658, 2.174, 18.339], [0.236, 5.046, 21.871], [6.202, 6.122, 11.82], [7.972, 6.506, 15.135], [8.539, 0.861, 15.162], [4.393, 10.236, 16.504], [10.376, 5.257, 15.014], [6.331, 0.966, 15.898], [9.312, 1.067, 18.161], [1.146, 3.746, 17.792], [1.638, 4.421, 13.69], [2.564, 5.08, 15.749], [5.471, 3.569, 18.139], [6.675, 3.365, 19.986], [1.282, 1.323, 17.093], [1.312, 8.662, 13.511], [0.917, 6.443, 15.811], [3.413, 8.514, 14.585], [5.432, 3.772, 14.346], [9.0, 3.308, 14.06], [10.236, 10.447, 16.369], [5.292, 8.359, 11.471], [5.498, 5.321, 15.373]]}, "structure_after_r2SCAN": {"cell_angstrom": [10.5, 10.5, 29.0], "elements": "O O O O O Si Si Si Si O Si Si O O O O O O O O Si Si O O Si Si O O O O Si O O Si Si O O Si O O Si Si Si Si O Si O O O O O O Si Si O O O Si O O O O O Si O O O O O Si O O Hf O Hf Hf Hf Hf O O O O O O O O O O O Hf O O O O O O O O O O O O O O Hf Hf Hf O O O O O Hf Hf Hf O O O O O Hf Hf Hf Hf Hf Hf O Hf O Hf Hf O O O O O Hf Hf O O Hf O O O Lu O O O O Lu O O Lu O Lu O O Lu Ti O Ti O Lu O O", "tags": "011010011110010011100101011000111100001111111011100001110000000000111001221111211121211221222121121212211212212121211212122122221122111121222112111111111111111111111", "positions_angstrom": [[1.5, 6.109, 8.645], [2.034, 2.658, 14.812], [10.017, 8.55, 12.563], [9.453, 1.032, 5.318], [4.945, 2.922, 15.906], [4.208, 8.184, 6.323], [9.647, 2.476, 6.113], [0.306, 4.269, 10.832], [9.104, 7.955, 11.429], [4.253, 6.628, 12.606], [6.965, 3.883, 9.434], [3.072, 6.487, 8.512], [7.533, 4.379, 8.015], [1.982, 4.02, 10.908], [8.498, 3.562, 5.7], [2.8, 2.696, 7.637], [2.095, 1.503, 9.852], [10.378, 2.717, 10.883], [7.82, 8.902, 11.016], [9.347, 2.106, 7.676], [7.524, 4.675, 6.428], [8.353, 1.934, 13.854], [7.769, 8.031, 7.757], [2.015, 1.985, 12.465], [6.704, 9.218, 7.787], [10.488, 6.556, 8.966], [6.733, 2.24, 14.066], [3.265, 4.152, 5.553], [8.193, 6.123, 6.044], [9.105, 8.671, 5.517], [2.165, 1.299, 13.941], [7.981, 3.171, 10.496], [9.058, 0.722, 9.84], [4.41, 9.862, 14.723], [9.963, 10.041, 5.83], [0.976, 9.902, 5.31], [5.645, 8.907, 6.602], [2.952, 1.328, 8.502], [6.09, 0.495, 10.856], [1.044, 0.221, 14.319], [5.235, 1.556, 9.971], [3.775, 7.692, 11.42], [8.96, 1.948, 10.906], [2.583, 2.478, 11.04], [10.083, 5.075, 9.614], [2.338, 2.895, 6.081], [8.63, 1.325, 12.36], [3.632, 6.814, 10.038], [6.229, 5.103, 10.116], [3.351, 7.867, 7.676], [0.69, 3.065, 5.949], [9.98, 10.101, 7.452], [4.397, 5.188, 6.191], [6.332, 9.395, 10.669], [5.924, 9.03, 9.164], [4.206, 2.371, 10.961], [5.934, 4.643, 5.988], [2.359, 10.478, 5.925], [3.961, 5.355, 7.76], [3.424, 9.337, 5.503], [2.252, 0.192, 7.558], [2.692, 1.472, 5.331], [4.458, 0.77, 8.766], [8.807, 7.499, 6.65], [10.143, 7.243, 7.513], [4.354, 6.725, 5.576], [9.983, 7.611, 10.08], [10.546, 4.998, 12.254], [6.015, 2.629, 9.092], [9.003, 0.622, 8.233], [7.481, 0.161, 7.804], [2.571, 8.642, 11.747], [4.245, 5.162, 23.13], [5.395, 3.41, 23.555], [8.114, 8.517, 19.286], [2.842, 3.111, 16.626], [6.794, 6.687, 16.431], [0.619, 2.193, 18.709], [10.645, 3.42, 23.559], [1.613, 0.458, 19.675], [2.615, 8.678, 17.905], [1.808, 3.316, 20.007], [2.953, 3.418, 23.506], [9.756, 9.144, 18.112], [5.715, 5.162, 21.741], [1.202, 6.258, 17.555], [1.702, 6.886, 19.948], [5.714, 8.663, 21.739], [10.641, 10.419, 23.554], [3.934, 6.486, 14.686], [8.2, 10.418, 23.504], [8.242, 8.667, 21.547], [5.716, 1.665, 21.736], [6.818, 8.364, 17.687], [2.95, 10.415, 23.502], [4.698, 10.064, 19.32], [3.635, 0.638, 14.026], [2.994, 1.67, 21.547], [5.957, 9.878, 14.391], [2.992, 8.669, 21.542], [8.359, 6.598, 11.997], [5.392, 10.414, 23.552], [5.39, 6.912, 23.554], [6.808, 1.843, 17.728], [4.529, 8.892, 17.739], [1.58, 10.42, 22.029], [3.489, 1.01, 19.664], [8.243, 5.166, 21.549], [10.641, 6.916, 23.555], [0.563, 8.234, 15.726], [8.198, 6.92, 23.505], [1.936, 6.627, 13.963], [6.834, 3.414, 22.029], [8.023, 1.758, 19.286], [1.584, 3.42, 22.031], [7.072, 6.852, 19.94], [9.514, 6.824, 19.171], [8.245, 1.669, 21.548], [7.467, 10.385, 19.843], [8.202, 3.418, 23.506], [2.228, 5.094, 19.124], [4.243, 8.663, 23.127], [9.493, 8.667, 23.132], [8.359, 5.223, 19.469], [6.83, 6.914, 22.03], [9.496, 5.166, 23.133], [2.949, 6.919, 23.498], [4.248, 1.664, 23.13], [4.005, 4.23, 13.494], [8.845, 5.303, 13.626], [6.831, 10.415, 22.029], [0.464, 8.669, 21.742], [7.232, 5.215, 17.694], [9.454, 3.435, 19.327], [6.886, 4.733, 13.168], [3.879, 4.853, 18.182], [9.497, 1.669, 23.134], [0.855, 7.953, 18.492], [0.466, 1.673, 21.743], [2.994, 5.164, 21.545], [1.578, 6.918, 22.026], [4.829, 7.378, 16.351], [3.864, 2.262, 18.242], [0.464, 5.168, 21.74], [6.258, 6.18, 11.784], [8.096, 6.577, 15.006], [8.634, 0.912, 15.118], [4.497, 10.306, 16.354], [10.478, 5.26, 14.927], [6.418, 1.012, 15.807], [9.501, 1.19, 18.057], [1.342, 3.831, 17.701], [1.745, 4.449, 13.596], [2.684, 5.126, 15.654], [5.664, 3.665, 18.008], [6.866, 3.485, 19.851], [1.464, 1.399, 17.023], [1.354, 8.694, 13.491], [1.022, 6.454, 15.716], [3.497, 8.56, 14.49], [5.544, 3.82, 14.252], [9.115, 3.333, 13.965], [10.354, 10.544, 16.329], [5.299, 8.423, 11.463], [5.615, 5.384, 15.276]]}, "run_times": ["melt and quench of 2 cells with the learned potential PET-MAD, 64 runs (165 atoms): 2,186 to 5,502 s each on 4 vCPUs (AMD EPYC, Intel Xeon).", "r²SCAN relaxation, 128 runs (165 atoms): 105 to 862 s each on 16 vCPUs (AMD EPYC, Intel Xeon).", "HSE06 single point, 4 runs (165 atoms): 472 to 562 s each on 16 vCPUs (AMD EPYC)."]}